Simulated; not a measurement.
{"formula": "Cu2Ga2Te3S", "space_group": "C2", "property": "point defect", "of": {"defect": "Ga vacancy"}, "method": {"name": "r²SCAN+rVV10 supercell at one k-point, searched from several starting structures in PBEsol, corrected for its size, and set against HSE06's band edges", "program": "VASP 6.6.1, with our DFT code for the band edges and the permittivity, and pydefect 0.10.1 for the correction", "known_error": "This sort of defect wasn't checked systematically, but donors' levels deeper than 0.1 eV were 0.4 eV from measured ones on average, and anion vacancies' 0.6 eV; formation energies were 0.5 eV off for Schottky and Frenkel pairs, nearly all in halides, and a like calculation of neutral oxygen vacancies was 0.8 eV off."}, "notes": ["Charges from +1 to −3 were calculated, in a supercell of 48 atoms whose images lie 10.9 Å apart. There, at one mean-value k-point, away from Γ, VASP relaxed 34 defect structures with PBEsol, and then, with r²SCAN+rVV10, the best at each charge that the defect held. A relaxation stops, often at its first step in the second functional, once it is predicted to gain under 4 meV more in the first or 8 meV in the second, and that gain is counted. One that runs out of steps may have up to 50 meV left. The size correction (after Kumagai and Oba) uses a static permittivity of 12.4 to 13.4 by axis.", "The remaining notes are on the crystal's structure and ground state.", "r²SCAN+rVV10 puts Cu's and Ag's filled d levels too high, so such a compound's gap is typically 0.6 to 1.1 eV too narrow, and can close."], "caution": "Some of these results are doubtful; see the notes after them.", "structure": {"cell": {"a": 12.885, "b": 5.837, "c": 5.816, "beta": 116.17}, "sites": [["Cu", "4c", 0.113, 0, 0.8357], ["Ga", "4c", 0.1194, 0.4545, 0.3866], ["Te", "2a", 0, 0.7312, 0], ["Te", "4c", 0.2495, 0.7221, 0.7656], ["S", "2b", 0, 0.2252, 0.5]], "relaxed_in": "r²SCAN+rVV10", "starting_structure": "a calculated one, made by putting other elements into a structure from the Materials Project or the Crystallography Open Database and relaxing it with the learned potential PET-OMat"}, "values": {"host_band_gap_eV": 1.48, "stable_charges": [0, -1, -2, -3], "further_charges_may_be_stable": true, "transition_levels": [{"charges": "0/-1", "above_valence_band_eV": 0.04, "below_conduction_band_eV": 1.44, "kind": "shallow acceptor"}, {"charges": "-1/-2", "above_valence_band_eV": 0.36, "below_conduction_band_eV": 1.12}, {"charges": "-2/-3", "above_valence_band_eV": 0.67, "below_conduction_band_eV": 0.81}], "formation_energy_with_fermi_level_at_valence_band_top_eV": {"0": 2.19, "-1": 2.22, "-2": 2.58, "-3": 3.25}, "formation_energy_with_fermi_level_in_mid_gap_eV": 1.03, "growth_for_these_energies": {"favours_the_defect": "most", "chemical_potentials_from_elements_at_0_K_eV": {"Ga": -1.12}, "in_equilibrium_with": ["the phases into which the crystal would decompose, in its place", "elemental Te", "solid CuGaTe₂ from the Materials Project", "solid Cu₂GaTe₃ from Alexandria"]}, "opposite_growth": {"chemical_potentials_from_elements_at_0_K_eV": {"Ga": -0.4}, "in_equilibrium_with": ["the phases into which the crystal would decompose, in its place", "solid CuGaTe₂ from the Materials Project", "solid Cu₃Ga from the Materials Project", "solid GaTe from the Materials Project"], "adds_to_formation_energy_eV": 0.72}, "unpaired_electrons": {"-1": null, "-2": 1, "-3": 0}}, "ground_state": {"method": "r²SCAN+rVV10", "program": "our DFT code", "energy_above_hull_meV_per_atom": 29, "magnetic_order": "none"}, "notes_on_the_results": {"notes": ["Aligned by the mean electrostatic potential, HSE06's valence-band top lies 0.46 eV below r²SCAN+rVV10's, and its conduction-band bottom 0.20 eV above r²SCAN+rVV10's, whose gap is 0.81 eV with the supercell's settings. These values leave out spin–orbit coupling, which narrows the ground state's gap by 0.09 eV. Unless it is said below, a deep level stays put while those edges move, so its depth changes by that edge's shift.", "The level (0/−1) is shallow: no deeper state of its hole was found by a search that began in PBEsol, and a hydrogen-like model with a calculated band mass of 0.44 free-electron masses binds it by roughly 0.036 eV. At a charge of −1 and −2 the hole has a wide orbital made of the band's own states, so that hole's energy is counted from the valence-band top, and moves with it from r²SCAN to HSE06.", "At a charge of −3, its nearest S (at first 2.34 Å away) moves by under 0.05 Å on average, and its 3 nearest Te (at first 2.61 to 2.64 Å away) move about 0.2 Å inwards. At a charge of −2, with one unpaired electron, its nearest S (at first 2.34 Å away) moves by under 0.05 Å on average, and its 3 nearest Te (at first 2.61 to 2.64 Å away) move about 0.2 Å inwards. At a charge of −1, its nearest S (at first 2.34 Å away) moves by under 0.05 Å on average, and its 3 nearest Te (at first 2.61 to 2.64 Å away) move about 0.2 Å inwards.", "These energies put the crystal 29 meV per atom above its competing phases of other formulas, which is within the functional's error, so it is taken as level with them, which narrows the chemical potentials' range or fixes them.", "The following capture's numbers are only for information, and aren't settled, since a carrier has a wide orbital, which so small a cell confines. At a charge of −2 the defect can capture an electron from the conduction-band bottom, which frees 0.81 eV. The atoms then move, by 1.9 amu^½ Å in mass-weighted distance, and give 0.06 eV to phonons, so the emission peaks at 0.74 eV. They relax too little within the cell for the phonons' energy to be told from noise, but by a classical estimate the band is 0.13 eV wide at half its height at 300 K. As it came, that energy is 18 meV, for a Huang–Rhys factor of 3.5, which is only for information. The two states' parabolas cross 2.2 eV up, which is the classical barrier to capture without light. Any error in HSE06's gap passes into these energies.", "At a charge of −1 or above, the vacancy's holes can bond the anions around it in many ways. So further starting structures brought those anions together, or moved one towards the empty site. The most promising new structures, if any, were also relaxed in r²SCAN+rVV10, and count where it finds them clearly lower. A still lower one isn't ruled out. The spin isn't settled, since with two unpaired electrons the charge of −1 lies only about 0.04 eV higher than with none.", "With the Fermi level at the conduction-band bottom, Cu on Ga's site and a distant vacancy of Cu together cost 1.1 eV less, so there this vacancy may turn into such a pair.", "With the Fermi level at the valence-band top, the formation energy is 4.17 eV at a charge of +1. By these runs that charge is never stable, and in a larger cell the defect may not keep it.", "With the Fermi level less than 0.39 eV below the conduction-band bottom its energy is below zero, so it would form until it had pushed the Fermi level back.", "The size correction reaches 1.8 eV, so the energy at a charge of −3 is less sure. Each charge's spin was chosen at a k-point that splits degenerate levels, and in PBEsol unless another came close there, so a higher one may be the true one."]}, "run_times": {"this_property": ["Our DFT code, r²SCAN single point, 2 runs (8 atoms): 10 s (48 k-points) and 20 s (200 k-points) on 4 vCPUs (AMD EPYC).", "Our DFT code, r²SCAN single point with band energies, 2 runs (8 atoms): 8 s (5×5×5 k-mesh, bands at 4 k-points) and 17 s (135 k-points, bands at 179 k-points) on 16 vCPUs.", "Our DFT code, r²SCAN single point with band energies (8 atoms, 135 k-points, bands at 5 k-points): 18 s on 4 vCPUs (AMD EPYC).", "Our DFT code, HSE06 single point with band energies (8 atoms, 75 k-points, bands at 2 k-points): 91 s on 16 vCPUs (AMD EPYC).", "Our DFT code, r²SCAN DFPT Γ-point phonons, permittivity and Born charges with their ground state (8 atoms, 135 k-points, 320-point k-mesh for the density and further k-points of its own for the field's response): 5.6 min on 4 vCPUs (AMD EPYC 9R45).", "pydefect, finite-size charge corrections, 38 runs: 1 to 3 s each on 4 vCPUs, summing to 84 s.", "Its runs, timed or not, include those on the perfect crystal, and any on an element, but not those behind its hull of competing phases."]}}